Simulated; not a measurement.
{"formula": "CaTe", "space_group": "Pm-3m", "property": "band gap under pressure", "method": {"name": "r²SCAN+rVV10, from cells of slightly less and more volume with the shape and atoms relaxed, at 0 K", "program": "dft", "known_error": "In our tests of r²SCAN on nine mostly stiff crystals without moments, the gap's dE/d ln V was on average 1.0 eV from the measured one and its dE/dP 7 meV per GPa, though a soft crystal's error per GPa can be many times that."}, "notes": ["The remaining notes are on the crystal's structure and ground state.", "A real form can lie above another if it is made at high pressure or temperature. DFT can also misrank two forms, as r²SCAN puts rutile above anatase, and hcp Co above bcc.", "The ground state's two gaps alone don't show whether spin–orbit coupling has inverted the bands."], "caution": "Some of these results are doubtful; see the notes after them.", "values": {"gap_slope_with_pressure_meV_per_GPa": -55.7, "gap_slope_with_log_volume_eV": 2.47, "least_direct_gap_slope_with_log_volume_eV": 2.47, "hydrostatic_bulk_modulus_GPa": 44.4}, "measured": ["Measured on CaTe (Fm-3m): bulk modulus 42 GPa (powder)."], "structure": {"cell": {"a": 3.897}, "sites": [["Ca", "1a", 0, 0, 0], ["Te", "1b", 0.5, 0.5, 0.5]], "relaxed_in": "r²SCAN+rVV10", "starting_structure": "a calculated one from the Materials Project"}, "ground_state": {"method": "r²SCAN+rVV10", "program": "dft", "energy_above_hull_meV_per_atom": 348, "band_gap_eV": 0.18, "band_gap_with_spin_orbit_eV": 0.18, "magnetic_order": "none"}, "notes_on_the_results": {"notes": ["With 1% less and more volume (steps of 0.01 in ln V), and the shape and atoms relaxed, the pressure changes by +0.45 and −0.43 GPa, which is a bulk modulus of 44.4 GPa.", "The r²SCAN+rVV10 gap changes by −25 meV when squeezed and by +25 meV when stretched, so dE/d ln V is 2.47 eV and dE/dP is −55.7 meV per GPa.", "The gap stays direct, so the least direct gap has nearly the same slope.", "In this method a strain lowers the structure's energy, so it is mechanically unstable, and these results are for it with its symmetry kept.", "Spin–orbit coupling may invert the bands, and these values, which leave it out, could then be far off.", "The remaining notes are on the crystal's structure and ground state.", "The crystal lies 348 meV per atom above another structure of this formula, a measured one (COD 9008608) in space group Fm-3m.", "In r²SCAN+rVV10, a gap as narrow as this crystal's is often half the real one, or less."]}, "run_times": {"this_property": ["r²SCAN+rVV10 relaxation in a fixed cell, 3 runs (2 atoms, 686 k-points, 1 step): 5 s each on 4 vCPUs (Intel Xeon), summing to 15 s.", "r²SCAN+rVV10 single point with band energies, 2 runs (2 atoms, 500 k-points, bands at 87 k-points): 4 to 5 s each on 4 vCPUs (Intel Xeon).", "Together these used 96 vCPU-seconds."]}}